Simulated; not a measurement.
{"formula": "ScMnPd14", "space_group": "P4/mmm", "property": "electric field gradients and quadrupole couplings", "method": {"name": "r²SCAN", "program": "our DFT code", "known_error": "In our tests on 74 crystals, none a known magnet or with a U, 83 quadrupole couplings lay typically 10% from the measured ones, but small ones can be far off, and in four salts with nearly degenerate d orbitals Fe's Mössbauer splittings were mostly 1.6 to 3 times too large."}, "notes": ["The gradients are for atoms at rest. Vzz is the tensor's principal value of largest size. A coupling is the size of eQVzz/h, for the isotope's tabulated quadrupole moment Q (Stone, IAEA, INDC(NDS)-0833, 2021). A site's number counts its element's sites in the structure's order.", "The gradients are those of the magnetic state, whose order, uneven filling of the orbitals or slight distortion can give a site a gradient or an asymmetry that the structure's symmetry forbids. Where it makes a site's atoms differ, the largest is given. An NQR line leaves out the hyperfine field of that order, which would split it.", "The remaining notes are on the crystal's structure and ground state.", "r²SCAN can give a metal moments that are too large, or that the real one lacks, and can choose the wrong order."], "caution": "Some of these results are doubtful; see the notes after them.", "values": {"sites": {"Sc": {"Vzz_1e21_V_per_m2": -0.43, "asymmetry": 0.0, "Vzz_axis": "along c", "isotope": "45Sc", "quadrupole_coupling_size_MHz": 2.3, "highest_NQR_line_MHz": 0.493}, "Mn": {"Vzz_1e21_V_per_m2": -0.1, "asymmetry": 0.0, "isotope": "55Mn", "quadrupole_coupling_size_MHz": 0.775, "highest_NQR_line_MHz": 0.233}, "Pd1": {"Vzz_1e21_V_per_m2": -3.19, "asymmetry": 0.0, "isotope": "105Pd", "quadrupole_coupling_size_MHz": 51.0, "highest_NQR_line_MHz": 15.3}, "Pd2": {"Vzz_1e21_V_per_m2": -3.49, "asymmetry": 0.0, "isotope": "105Pd", "quadrupole_coupling_size_MHz": 55.7, "highest_NQR_line_MHz": 16.7}, "Pd3": {"Vzz_1e21_V_per_m2": -0.23, "asymmetry": 0.61, "isotope": "105Pd", "quadrupole_coupling_size_MHz": 3.65, "highest_NQR_line_MHz": 1.03}, "Pd4": {"Vzz_1e21_V_per_m2": 6.04, "asymmetry": 0.58, "isotope": "105Pd", "quadrupole_coupling_size_MHz": 96.4, "highest_NQR_line_MHz": 27.3}, "Pd5": {"Vzz_1e21_V_per_m2": 2.03, "asymmetry": 0.4, "isotope": "105Pd", "quadrupole_coupling_size_MHz": 32.3, "highest_NQR_line_MHz": 9.41}}}, "structure": {"cell": {"a": 5.539, "c": 7.877}, "sites": [["Sc", "1a", 0, 0, 0], ["Mn", "1c", 0.5, 0.5, 0], ["Pd", "1b", 0, 0, 0.5], ["Pd", "1d", 0.5, 0.5, 0.5], ["Pd", "2e", 0, 0.5, 0.5], ["Pd", "2f", 0, 0.5, 0], ["Pd", "8r", 0.2508, 0.2508, 0.2481]], "relaxed_in": "r²SCAN", "starting_structure": "a calculated one from the Alexandria database"}, "ground_state": {"method": "r²SCAN", "program": "our DFT code", "energy_above_hull_meV_per_atom": 15, "magnetic_order": "ferromagnetic", "kind_of_order_is_decided_in_this_method": false}, "notes_on_the_results": {"notes": ["The gradient at Pd1, Pd2, Pd3, Pd4 and Pd5 is what is left of large parts that cancel. In our repeats of gradients over 0.3 × 10²¹ V/m² that passed our other checks, our DFT code's and VASP's sizes differed by over a quarter at 3 of 36 sites of Pd and 12 of 55 of Pt.", "At Mn, Pd1, Pd2, Pd3, Pd4 and Pd5, a coarser mesh of k-points may change the gradient by up to a quarter, or by 0.04 × 10²¹ V/m² where it is small.", "The remaining notes are on the crystal's structure and ground state.", "The magnetic order is undecided, since the lowest states are too close to rank with confidence."]}, "run_times": {"this_property": ["Our DFT code, r²SCAN single point with electric field gradients, 2 runs (16 atoms, spin-polarised): 45 s (392 k-points) and 89 s (768 k-points) on 16 vCPUs."]}}